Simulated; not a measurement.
{"material": "amorphous Al₂Zr₂O₇ on GaN", "family": "amorphous insulators on GaN and silicon carbide", "design": {"channel": "GaN", "host": "Zr", "guest": "Al", "share": 0.5, "nitrogen": 0}, "what": "one periodic stack of amorphous Al₂Zr₂O₇ and GaN(0001), with two interfaces", "formula": "Al20Ga120Zr20H18N120O79", "method": "Quenched from the melt with the learned potential PET-MAD, and partly relaxed in r²SCAN with the channel's inner planes held. The barriers use this stack's line-up, HSE06 edges for the channel, and dielectric-dependent PBE0 edges for the vibrating glass. The channel is two mirrored halves, whose backs are capped with hydrogen and face each other across a gap.", "check_against_measurements": {"summary": "Barriers for holes were compared with 18 photoemission values from three groups, mostly of simple oxides on GaN. A change of insulator within one group's values was 0.63 eV off, against 1.03 eV for predicting no change, but among the metal oxides alone it was hardly better than predicting no change. Barriers for electrons failed the same check (1.6 eV off, no better than no change), and oxynitrides, the interface's own dipole and the other properties are unchecked.", "properties": {"barrier for holes": {"bar": "missed, with an error in a change of 0.63 eV, where 0.5 was allowed and predicting no change gives 1.03", "least_change_taken_as_resolved": "0.65 eV"}}, "failed": {"barrier for electrons": "an error in a change of 1.63 eV, against a bar of 0.50 and 1.60 for predicting no change"}}, "known_limit": "Against 12 measured cases on GaN and SiC, ten of this method's conduction edges were within about 0.8 eV, as often high as low. MgO's was about 3 eV too low, and that of an oxide of Al and Ti 1.5 eV too high. So a change in the barrier for electrons between insulators was no better than predicting none.", "caveats": ["By our own rule, a cell is partly crystallised if its cations' strongest Bragg peak is over half a perfect crystal's. Glassy ones have 0.15 to 0.4 of it, and some lie between.", "The hybrid's gaps of these glasses can miss those of real films by about 2 eV either way. Silica's is 9.9 eV against a measured 8.9 (Afanas'ev and Stesmans, 2000), and MgO's barriers on GaN are 2.3 eV for holes and 0.1 for electrons, against a measured 1.2 and 2.8 (Supardan and colleagues, 2019)."], "against_photoemission": "This very pair wasn't compared. In the check's Al₂O₃ on GaN, the insulator's conduction edge over the channel's valence edge is 0.13 eV above the median of 3 series of measurements (whose values span 0.8 eV), and the barrier for holes is within 0.1 eV of the median of 2 series of measurements (whose values span 0.8 eV). In the check's Al₀.₆₄Ti₀.₃₆O₁.₆₈ on GaN, the insulator's conduction edge over the channel's valence edge is 1.55 eV above one group's measured value, and the barrier for holes is 0.66 eV above one group's measured value. In the check's ZrO₂ on GaN, the insulator's conduction edge over the channel's valence edge is 0.32 eV below one group's measured value, and the barrier for holes is 0.75 eV above one group's measured value. This design may miss by another amount.", "quench_ps": 13.8, "partly_crystallised": false, "strongest_bragg_peak_of_the_cations": 0.256, "barriers_ev": {"electrons": 2.23, "holes": 0.947}, "r2scan_gap_at_one_k_point_ev": 2.377, "largest_force_left_ev_angstrom": 0.107, "structure_from_learned_potential": {"lattice_angstrom": [[9.567, 5.524, 0.0], [-9.567, 5.524, 0.0], [0.0, 0.0, 46.094]], "sites_fractional": [["Ga", 0.0001, 0.5059, 0.606], ["Ga", 0.1708, 0.8408, 0.6105], ["Ga", 0.0008, 0.0021, 0.612], ["Ga", 0.1674, 0.341, 0.6088], ["Ga", 0.3362, 0.6707, 0.6017], ["Ga", 0.3328, 0.1726, 0.6094], ["Ga", 0.5033, 0.509, 0.6096], ["Ga", 0.67, 0.8392, 0.6092], ["Ga", 0.5071, 0.0115, 0.6112], ["Ga", 0.6685, 0.337, 0.6077], ["Ga", 0.8339, 0.6715, 0.6049], ["Ga", 0.8371, 0.1745, 0.6089], ["N", 0.1699, 0.6742, 0.5949], ["N", 0.3378, 0.0074, 0.5959], ["N", 0.1643, 0.1705, 0.5959], ["N", 0.3348, 0.5038, 0.5935], ["N", 0.5023, 0.8406, 0.5957], ["N", 0.5007, 0.3381, 0.5957], ["N", 0.6661, 0.6707, 0.5935], ["N", 0.839, 0.0083, 0.5956], ["N", 0.6715, 0.173, 0.5938], ["N", 0.8334, 0.5041, 0.5931], ["N", 0.0049, 0.8396, 0.5948], ["N", 0.0025, 0.34, 0.5938], ["Ga", 0.1659, 0.6681, 0.5517], ["Ga", 0.3346, 0.0013, 0.5533], ["Ga", 0.1655, 0.1661, 0.5532], ["Ga", 0.3334, 0.4987, 0.5514], ["Ga", 0.5026, 0.8367, 0.5522], ["Ga", 0.4999, 0.3337, 0.5529], ["Ga", 0.6657, 0.6668, 0.5519], ["Ga", 0.8353, 0.0017, 0.5532], ["Ga", 0.6675, 0.1673, 0.5523], ["Ga", 0.8326, 0.4998, 0.5514], ["Ga", 0.0015, 0.8354, 0.5526], ["Ga", 1.0, 0.3332, 0.5521], ["N", 0.0, 0.5, 0.5385], ["N", 0.1667, 0.8333, 0.5385], ["N", 0.0, 0.0, 0.5385], ["N", 0.1667, 0.3333, 0.5385], ["N", 0.3333, 0.6667, 0.5385], ["N", 0.3333, 0.1667, 0.5385], ["N", 0.5, 0.5, 0.5385], ["N", 0.6667, 0.8333, 0.5385], ["N", 0.5, 0.0, 0.5385], ["N", 0.6667, 0.3333, 0.5385], ["N", 0.8333, 0.6667, 0.5385], ["N", 0.8333, 0.1667, 0.5385], ["Ga", 0.0, 0.5, 0.496], ["Ga", 0.1667, 0.8333, 0.496], ["Ga", 0.0, 0.0, 0.496], ["Ga", 0.1667, 0.3333, 0.496], ["Ga", 0.3333, 0.6667, 0.496], ["Ga", 0.3333, 0.1667, 0.496], ["Ga", 0.5, 0.5, 0.496], ["Ga", 0.6667, 0.8333, 0.496], ["Ga", 0.5, 0.0, 0.496], ["Ga", 0.6667, 0.3333, 0.496], ["Ga", 0.8333, 0.6667, 0.496], ["Ga", 0.8333, 0.1667, 0.496], ["N", 0.1667, 0.6667, 0.4821], ["N", 0.3333, 1.0, 0.4821], ["N", 0.1667, 0.1667, 0.4821], ["N", 0.3333, 0.5, 0.4821], ["N", 0.5, 0.8333, 0.4821], ["N", 0.5, 0.3333, 0.4821], ["N", 0.6667, 0.6667, 0.4821], ["N", 0.8333, 1.0, 0.4821], ["N", 0.6667, 0.1667, 0.4821], ["N", 0.8333, 0.5, 0.4821], ["N", 0.0, 0.8333, 0.4821], ["N", 1.0, 0.3333, 0.4821], ["Ga", 0.1667, 0.6667, 0.4397], ["Ga", 0.3333, 1.0, 0.4397], ["Ga", 0.1667, 0.1667, 0.4397], ["Ga", 0.3333, 0.5, 0.4397], ["Ga", 0.5, 0.8333, 0.4397], ["Ga", 0.5, 0.3333, 0.4397], ["Ga", 0.6667, 0.6667, 0.4397], ["Ga", 0.8333, 1.0, 0.4397], ["Ga", 0.6667, 0.1667, 0.4397], ["Ga", 0.8333, 0.5, 0.4397], ["Ga", 0.0, 0.8333, 0.4397], ["Ga", 1.0, 0.3333, 0.4397], ["N", 0.0, 0.5, 0.4258], ["N", 0.1667, 0.8333, 0.4258], ["N", 0.0, 0.0, 0.4258], ["N", 0.1667, 0.3333, 0.4258], ["N", 0.3333, 0.6667, 0.4258], ["N", 0.3333, 0.1667, 0.4258], ["N", 0.5, 0.5, 0.4258], ["N", 0.6667, 0.8333, 0.4258], ["N", 0.5, 0.0, 0.4258], ["N", 0.6667, 0.3333, 0.4258], ["N", 0.8333, 0.6667, 0.4258], ["N", 0.8333, 0.1667, 0.4258], ["Ga", 0.0, 0.5, 0.3833], ["Ga", 0.1667, 0.8333, 0.3833], ["Ga", 0.0, 0.0, 0.3833], ["Ga", 0.1667, 0.3333, 0.3833], ["Ga", 0.3333, 0.6667, 0.3833], ["Ga", 0.3333, 0.1667, 0.3833], ["Ga", 0.5, 0.5, 0.3833], ["Ga", 0.6667, 0.8333, 0.3833], ["Ga", 0.5, 0.0, 0.3833], ["Ga", 0.6667, 0.3333, 0.3833], ["Ga", 0.8333, 0.6667, 0.3833], ["Ga", 0.8333, 0.1667, 0.3833], ["N", 0.1667, 0.6667, 0.3694], ["N", 0.3333, 1.0, 0.3694], ["N", 0.1667, 0.1667, 0.3694], ["N", 0.3333, 0.5, 0.3694], ["N", 0.5, 0.8333, 0.3694], ["N", 0.5, 0.3333, 0.3694], ["N", 0.6667, 0.6667, 0.3694], ["N", 0.8333, 1.0, 0.3694], ["N", 0.6667, 0.1667, 0.3694], ["N", 0.8333, 0.5, 0.3694], ["N", 0.0, 0.8333, 0.3694], ["N", 1.0, 0.3333, 0.3694], ["H", 0.3333, 1.0, 0.3473], ["H", 0.1667, 0.1667, 0.3473], ["H", 0.3333, 0.5, 0.3473], ["H", 0.5, 0.8333, 0.3473], ["H", 0.6667, 0.6667, 0.3473], ["H", 0.6667, 0.1667, 0.3473], ["H", 0.8333, 0.5, 0.3473], ["H", 0.0, 0.8333, 0.3473], ["H", 1.0, 0.3333, 0.3473], ["Ga", 0.0038, 0.5032, 0.0029], ["Ga", 0.1658, 0.8289, 0.9985], ["Ga", 0.9987, 0.9937, 0.9988], ["Ga", 0.1674, 0.3303, 0.0035], ["Ga", 0.3372, 0.6699, 0.9994], ["Ga", 0.3321, 0.1613, 0.0011], ["Ga", 0.4989, 0.497, 0.0008], ["Ga", 0.6708, 0.8312, 0.998], ["Ga", 0.5044, 0.999, 0.9991], ["Ga", 0.6675, 0.3347, 0.001], ["Ga", 0.8325, 0.6625, 0.9995], ["Ga", 0.8368, 0.1683, 0.0005], ["N", 0.1725, 0.6679, 0.0149], ["N", 0.3359, 0.9951, 0.0128], ["N", 0.1633, 0.16, 0.0146], ["N", 0.3347, 0.502, 0.0138], ["N", 0.5052, 0.8338, 0.013], ["N", 0.4993, 0.3299, 0.0147], ["N", 0.6664, 0.6652, 0.0137], ["N", 0.8333, 1.0, 0.0128], ["N", 0.6684, 0.1671, 0.0133], ["N", 0.834, 0.4989, 0.0145], ["N", 0.9999, 0.8285, 0.0136], ["N", 0.0002, 0.3322, 0.0152], ["Ga", 0.1683, 0.6678, 0.0566], ["Ga", 0.3336, 0.9986, 0.0558], ["Ga", 0.1656, 0.1646, 0.0567], ["Ga", 0.3342, 0.5014, 0.0565], ["Ga", 0.5012, 0.8335, 0.0557], ["Ga", 0.4999, 0.3328, 0.0567], ["Ga", 0.6671, 0.6671, 0.056], ["Ga", 0.8334, 0.9996, 0.0557], ["Ga", 0.6667, 0.1665, 0.0562], ["Ga", 0.8333, 0.5004, 0.0567], ["Ga", 0.0002, 0.8326, 0.0558], ["Ga", 0.9995, 0.3329, 0.0572], ["N", 0.0, 0.5, 0.0702], ["N", 0.1667, 0.8333, 0.0702], ["N", 0.0, 0.0, 0.0702], ["N", 0.1667, 0.3333, 0.0702], ["N", 0.3333, 0.6667, 0.0702], ["N", 0.3333, 0.1667, 0.0702], ["N", 0.5, 0.5, 0.0702], ["N", 0.6667, 0.8333, 0.0702], ["N", 0.5, 0.0, 0.0702], ["N", 0.6667, 0.3333, 0.0702], ["N", 0.8333, 0.6667, 0.0702], ["N", 0.8333, 0.1667, 0.0702], ["Ga", 0.0, 0.5, 0.1127], ["Ga", 0.1667, 0.8333, 0.1127], ["Ga", 0.0, 0.0, 0.1127], ["Ga", 0.1667, 0.3333, 0.1127], ["Ga", 0.3333, 0.6667, 0.1127], ["Ga", 0.3333, 0.1667, 0.1127], ["Ga", 0.5, 0.5, 0.1127], ["Ga", 0.6667, 0.8333, 0.1127], ["Ga", 0.5, 0.0, 0.1127], ["Ga", 0.6667, 0.3333, 0.1127], ["Ga", 0.8333, 0.6667, 0.1127], ["Ga", 0.8333, 0.1667, 0.1127], ["N", 0.1667, 0.6667, 0.1266], ["N", 0.3333, 1.0, 0.1266], ["N", 0.1667, 0.1667, 0.1266], ["N", 0.3333, 0.5, 0.1266], ["N", 0.5, 0.8333, 0.1266], ["N", 0.5, 0.3333, 0.1266], ["N", 0.6667, 0.6667, 0.1266], ["N", 0.8333, 1.0, 0.1266], ["N", 0.6667, 0.1667, 0.1266], ["N", 0.8333, 0.5, 0.1266], ["N", 0.0, 0.8333, 0.1266], ["N", 1.0, 0.3333, 0.1266], ["Ga", 0.1667, 0.6667, 0.169], ["Ga", 0.3333, 1.0, 0.169], ["Ga", 0.1667, 0.1667, 0.169], ["Ga", 0.3333, 0.5, 0.169], ["Ga", 0.5, 0.8333, 0.169], ["Ga", 0.5, 0.3333, 0.169], ["Ga", 0.6667, 0.6667, 0.169], ["Ga", 0.8333, 1.0, 0.169], ["Ga", 0.6667, 0.1667, 0.169], ["Ga", 0.8333, 0.5, 0.169], ["Ga", 0.0, 0.8333, 0.169], ["Ga", 1.0, 0.3333, 0.169], ["N", 0.0, 0.5, 0.1829], ["N", 0.1667, 0.8333, 0.1829], ["N", 0.0, 0.0, 0.1829], ["N", 0.1667, 0.3333, 0.1829], ["N", 0.3333, 0.6667, 0.1829], ["N", 0.3333, 0.1667, 0.1829], ["N", 0.5, 0.5, 0.1829], ["N", 0.6667, 0.8333, 0.1829], ["N", 0.5, 0.0, 0.1829], ["N", 0.6667, 0.3333, 0.1829], ["N", 0.8333, 0.6667, 0.1829], ["N", 0.8333, 0.1667, 0.1829], ["Ga", 0.0, 0.5, 0.2254], ["Ga", 0.1667, 0.8333, 0.2254], ["Ga", 0.0, 0.0, 0.2254], ["Ga", 0.1667, 0.3333, 0.2254], ["Ga", 0.3333, 0.6667, 0.2254], ["Ga", 0.3333, 0.1667, 0.2254], ["Ga", 0.5, 0.5, 0.2254], ["Ga", 0.6667, 0.8333, 0.2254], ["Ga", 0.5, 0.0, 0.2254], ["Ga", 0.6667, 0.3333, 0.2254], ["Ga", 0.8333, 0.6667, 0.2254], ["Ga", 0.8333, 0.1667, 0.2254], ["N", 0.1667, 0.6667, 0.2393], ["N", 0.3333, 1.0, 0.2393], ["N", 0.1667, 0.1667, 0.2393], ["N", 0.3333, 0.5, 0.2393], ["N", 0.5, 0.8333, 0.2393], ["N", 0.5, 0.3333, 0.2393], ["N", 0.6667, 0.6667, 0.2393], ["N", 0.8333, 1.0, 0.2393], ["N", 0.6667, 0.1667, 0.2393], ["N", 0.8333, 0.5, 0.2393], ["N", 0.0, 0.8333, 0.2393], ["N", 1.0, 0.3333, 0.2393], ["H", 0.3333, 1.0, 0.2614], ["H", 0.1667, 0.1667, 0.2614], ["H", 0.3333, 0.5, 0.2614], ["H", 0.5, 0.8333, 0.2614], ["H", 0.6667, 0.6667, 0.2614], ["H", 0.6667, 0.1667, 0.2614], ["H", 0.8333, 0.5, 0.2614], ["H", 0.0, 0.8333, 0.2614], ["H", 1.0, 0.3333, 0.2614], ["O", 0.5976, 0.1058, 0.7472], ["Al", 0.8544, 0.4199, 0.723], ["O", 0.1968, 0.2906, 0.7021], ["Al", 0.4344, 0.0899, 0.824], ["O", 0.8042, 0.7163, 0.7513], ["O", 0.1653, 0.4239, 0.8057], ["O", 0.4789, 0.0367, 0.8567], ["O", 0.396, 0.9617, 0.7973], ["O", 0.0068, 0.4075, 0.6984], ["O", 0.0162, 0.0144, 0.8609], ["O", 0.8554, 0.2203, 0.6488], ["O", 0.448, 0.4537, 0.7943], ["O", 0.3304, 0.134, 0.7529], ["O", 0.1236, 0.1967, 0.9111], ["Zr", 0.7684, 0.9187, 0.7866], ["O", 0.6604, 0.8189, 0.9569], ["O", 0.4818, 0.5414, 0.8469], ["Zr", 0.3475, 0.3539, 0.6743], ["O", 0.1777, 0.4236, 0.7483], ["Al", 0.0644, 0.3096, 0.7197], ["O", 0.4838, 0.46, 0.9615], ["O", 0.0918, 0.9534, 0.7167], ["O", 0.8552, 0.7932, 0.8093], ["O", 0.501, 0.3359, 0.9169], ["O", 0.1984, 0.3359, 0.8563], ["Zr", 0.072, 0.9819, 0.8198], ["Al", 0.7644, 0.1347, 0.7304], ["O", 0.8952, 0.3011, 0.7468], ["O", 0.1131, 0.8705, 0.7828], ["Zr", 0.0503, 0.4658, 0.7762], ["O", 0.6954, 0.8351, 0.6468], ["O", 0.4699, 0.5071, 0.6478], ["Al", 0.6915, 0.1962, 0.6637], ["O", 0.6652, 0.3301, 0.9597], ["O", 0.8909, 0.3321, 0.8088], ["O", 0.9924, 0.0033, 0.7642], ["Zr", 0.3275, 0.3246, 0.8269], ["O", 0.7876, 0.6258, 0.9603], ["O", 0.7197, 0.3144, 0.8575], ["Al", 0.0211, 0.3516, 0.949], ["O", 0.9631, 0.2803, 0.872], ["O", 0.8302, 0.6609, 0.6452], ["O", 0.1525, 0.7911, 0.9601], ["O", 0.7393, 0.9651, 0.7453], ["O", 0.2972, 0.1784, 0.6495], ["O", 0.8278, 0.5293, 0.6971], ["Zr", 0.5037, 0.4914, 0.8871], ["Al", 0.5689, 0.0656, 0.7834], ["Al", 0.8261, 0.9615, 0.8598], ["O", 0.6729, 0.8004, 0.8497], ["O", 0.1892, 0.8568, 0.6499], ["Al", 0.8403, 0.5192, 0.6602], ["O", 0.7486, 0.5158, 0.8088], ["O", 0.4663, 0.319, 0.861], ["O", 0.7179, 0.2244, 0.7016], ["O", 0.6832, 0.403, 0.7406], ["O", 0.9518, 0.9414, 0.961], ["O", 0.1464, 0.8628, 0.8441], ["Al", 0.0135, 0.3738, 0.6618], ["O", 0.3003, 0.125, 0.8256], ["Zr", 0.4894, 0.1836, 0.8864], ["O", 0.5057, 0.8295, 0.9048], ["Zr", 0.497, 0.2087, 0.7273], ["Zr", 0.1991, 0.998, 0.676], ["O", 0.1568, 0.3257, 0.9632], ["Zr", 0.6723, 0.565, 0.7211], ["O", 0.5524, 0.0524, 0.6485], ["O", 0.7271, 0.0491, 0.864], ["O", 0.993, 0.9586, 0.6523], ["O", 0.9877, 0.5095, 0.6462], ["O", 0.8933, 0.0394, 0.8216], ["O", 0.1392, 0.1867, 0.8081], ["Zr", 0.8313, 0.8041, 0.9327], ["Al", 0.137, 0.349, 0.891], ["O", 0.0265, 0.5011, 0.9636], ["Zr", 0.5278, 0.8703, 0.8629], ["Al", 0.7821, 0.2192, 0.8763], ["Zr", 0.6363, 0.6282, 0.8175], ["O", 0.5027, 0.3743, 0.7013], ["O", 0.502, 0.5804, 0.7345], ["Al", 0.03, 0.0244, 0.8987], ["O", 0.0403, 0.613, 0.8047], ["O", 0.8412, 0.9436, 0.9011], ["Al", 0.1629, 0.875, 0.8836], ["O", 0.162, 0.3725, 0.6479], ["O", 0.9592, 0.5598, 0.7507], ["Zr", 0.9157, 0.671, 0.7811], ["O", 0.5568, 0.0119, 0.9584], ["O", 0.6991, 0.353, 0.648], ["O", 0.3612, 0.7103, 0.9581], ["O", 0.2755, 0.664, 0.7773], ["Zr", 0.0182, 0.262, 0.8283], ["O", 0.0909, 0.4413, 0.9166], ["O", 0.1924, 0.7468, 0.898], ["Zr", 0.8946, 0.9402, 0.7241], ["Al", 0.7446, 0.3539, 0.8199], ["Zr", 0.1768, 0.6632, 0.9353], ["Al", 0.6835, 0.1865, 0.9459], ["Zr", 0.3769, 0.5524, 0.7668], ["O", 0.9198, 0.1299, 0.7124], ["Al", 0.5252, 0.8432, 0.9423], ["O", 0.3568, 0.7485, 0.8404], ["O", 0.8495, 0.2127, 0.9588], ["O", 0.5853, 0.7241, 0.7887], ["Zr", 0.3018, 0.2928, 0.939], ["O", 0.3779, 0.0775, 0.6963], ["O", 0.2941, 0.0512, 0.8942], ["Al", 0.6362, 0.4731, 0.9434], ["O", 0.304, 0.1511, 0.9621], ["O", 0.661, 0.0005, 0.8002], ["O", 0.6738, 0.1928, 0.9082], ["O", 0.0229, 0.8646, 0.9069], ["Al", 0.8228, 0.8081, 0.6604], ["O", 0.5881, 0.2121, 0.805], ["O", 0.3293, 0.4486, 0.9057], ["Al", 0.1547, 0.0022, 0.7539], ["O", 0.7886, 0.7705, 0.6973], ["O", 0.6744, 0.601, 0.9125], ["Zr", 0.2413, 0.7681, 0.8105]]}, "structure_after_r2scan": {"lattice_angstrom": [[9.567, 5.524, 0.0], [-9.567, 5.524, 0.0], [0.0, 0.0, 46.094]], "sites_fractional": [["Ga", 0.9983, 0.5033, 0.6066], ["Ga", 0.1683, 0.838, 0.6106], ["Ga", 0.998, 0.9983, 0.6121], ["Ga", 0.1654, 0.3385, 0.609], ["Ga", 0.3346, 0.6686, 0.6024], ["Ga", 0.3299, 0.1694, 0.61], ["Ga", 0.5007, 0.5057, 0.61], ["Ga", 0.6678, 0.8362, 0.6094], ["Ga", 0.5048, 0.0084, 0.6111], ["Ga", 0.6664, 0.3339, 0.608], ["Ga", 0.8317, 0.6685, 0.6054], ["Ga", 0.835, 0.1716, 0.609], ["N", 0.1678, 0.6715, 0.5951], ["N", 0.3354, 0.0049, 0.5961], ["N", 0.1622, 0.1677, 0.5962], ["N", 0.3329, 0.5016, 0.5938], ["N", 0.5007, 0.8383, 0.5957], ["N", 0.4984, 0.335, 0.5961], ["N", 0.6641, 0.6676, 0.5937], ["N", 0.8369, 0.0055, 0.5958], ["N", 0.6698, 0.1707, 0.5939], ["N", 0.8317, 0.5015, 0.5934], ["N", 0.0023, 0.8364, 0.5949], ["N", 0.0004, 0.3378, 0.594], ["Ga", 0.1657, 0.6679, 0.5519], ["Ga", 0.3342, 0.0012, 0.5535], ["Ga", 0.1652, 0.1659, 0.5534], ["Ga", 0.3333, 0.4986, 0.5517], ["Ga", 0.5023, 0.8362, 0.5524], ["Ga", 0.4995, 0.3333, 0.5532], ["Ga", 0.6656, 0.6664, 0.5521], ["Ga", 0.835, 0.0014, 0.5533], ["Ga", 0.6675, 0.1672, 0.5524], ["Ga", 0.8323, 0.4996, 0.5516], ["Ga", 0.001, 0.835, 0.5527], ["Ga", 0.9997, 0.333, 0.5522], ["N", 0.0, 0.5, 0.5385], ["N", 0.1667, 0.8333, 0.5385], ["N", 0.0, 0.0, 0.5385], ["N", 0.1667, 0.3333, 0.5385], ["N", 0.3333, 0.6667, 0.5385], ["N", 0.3333, 0.1667, 0.5385], ["N", 0.5, 0.5, 0.5385], ["N", 0.6667, 0.8333, 0.5385], ["N", 0.5, 0.0, 0.5385], ["N", 0.6667, 0.3333, 0.5385], ["N", 0.8333, 0.6667, 0.5385], ["N", 0.8333, 0.1667, 0.5385], ["Ga", 0.0, 0.5, 0.496], ["Ga", 0.1667, 0.8333, 0.496], ["Ga", 0.0, 0.0, 0.496], ["Ga", 0.1667, 0.3333, 0.496], ["Ga", 0.3333, 0.6667, 0.496], ["Ga", 0.3333, 0.1667, 0.496], ["Ga", 0.5, 0.5, 0.496], ["Ga", 0.6667, 0.8333, 0.496], ["Ga", 0.5, 0.0, 0.496], ["Ga", 0.6667, 0.3333, 0.496], ["Ga", 0.8333, 0.6667, 0.496], ["Ga", 0.8333, 0.1667, 0.496], ["N", 0.1667, 0.6667, 0.4821], ["N", 0.3333, 1.0, 0.4821], ["N", 0.1667, 0.1667, 0.4821], ["N", 0.3333, 0.5, 0.4821], ["N", 0.5, 0.8333, 0.4821], ["N", 0.5, 0.3333, 0.4821], ["N", 0.6667, 0.6667, 0.4821], ["N", 0.8333, 1.0, 0.4821], ["N", 0.6667, 0.1667, 0.4821], ["N", 0.8333, 0.5, 0.4821], ["N", 0.0, 0.8333, 0.4821], ["N", 1.0, 0.3333, 0.4821], ["Ga", 0.1667, 0.6667, 0.4397], ["Ga", 0.3333, 1.0, 0.4397], ["Ga", 0.1667, 0.1667, 0.4397], ["Ga", 0.3333, 0.5, 0.4397], ["Ga", 0.5, 0.8333, 0.4397], ["Ga", 0.5, 0.3333, 0.4397], ["Ga", 0.6667, 0.6667, 0.4397], ["Ga", 0.8333, 1.0, 0.4397], ["Ga", 0.6667, 0.1667, 0.4397], ["Ga", 0.8333, 0.5, 0.4397], ["Ga", 0.0, 0.8333, 0.4397], ["Ga", 1.0, 0.3333, 0.4397], ["N", 0.0, 0.5, 0.4258], ["N", 0.1667, 0.8333, 0.4258], ["N", 0.0, 0.0, 0.4258], ["N", 0.1667, 0.3333, 0.4258], ["N", 0.3333, 0.6667, 0.4258], ["N", 0.3333, 0.1667, 0.4258], ["N", 0.5, 0.5, 0.4258], ["N", 0.6667, 0.8333, 0.4258], ["N", 0.5, 0.0, 0.4258], ["N", 0.6667, 0.3333, 0.4258], ["N", 0.8333, 0.6667, 0.4258], ["N", 0.8333, 0.1667, 0.4258], ["Ga", 0.0, 0.5, 0.3833], ["Ga", 0.1667, 0.8333, 0.3833], ["Ga", 0.0, 0.0, 0.3833], ["Ga", 0.1667, 0.3333, 0.3833], ["Ga", 0.3333, 0.6667, 0.3833], ["Ga", 0.3333, 0.1667, 0.3833], ["Ga", 0.5, 0.5, 0.3833], ["Ga", 0.6667, 0.8333, 0.3833], ["Ga", 0.5, 0.0, 0.3833], ["Ga", 0.6667, 0.3333, 0.3833], ["Ga", 0.8333, 0.6667, 0.3833], ["Ga", 0.8333, 0.1667, 0.3833], ["N", 0.1667, 0.6667, 0.3694], ["N", 0.3333, 1.0, 0.3694], ["N", 0.1667, 0.1667, 0.3694], ["N", 0.3333, 0.5, 0.3694], ["N", 0.5, 0.8333, 0.3694], ["N", 0.5, 0.3333, 0.3694], ["N", 0.6667, 0.6667, 0.3694], ["N", 0.8333, 1.0, 0.3694], ["N", 0.6667, 0.1667, 0.3694], ["N", 0.8333, 0.5, 0.3694], ["N", 0.0, 0.8333, 0.3694], ["N", 1.0, 0.3333, 0.3694], ["H", 0.3333, 1.0, 0.3473], ["H", 0.1667, 0.1667, 0.3473], ["H", 0.3333, 0.5, 0.3473], ["H", 0.5, 0.8333, 0.3473], ["H", 0.6667, 0.6667, 0.3473], ["H", 0.6667, 0.1667, 0.3473], ["H", 0.8333, 0.5, 0.3473], ["H", 0.0, 0.8333, 0.3473], ["H", 1.0, 0.3333, 0.3473], ["Ga", 0.0027, 0.502, 0.0029], ["Ga", 0.1643, 0.8271, 0.9981], ["Ga", 0.997, 0.9912, 0.9982], ["Ga", 0.1662, 0.3287, 0.0035], ["Ga", 0.3358, 0.6686, 0.9992], ["Ga", 0.3311, 0.1599, 0.001], ["Ga", 0.4974, 0.4955, 0.0006], ["Ga", 0.6688, 0.8296, 0.9978], ["Ga", 0.5028, 0.997, 0.9993], ["Ga", 0.6661, 0.333, 0.001], ["Ga", 0.8306, 0.6606, 0.9993], ["Ga", 0.8352, 0.1669, 0.0005], ["N", 0.1716, 0.6668, 0.0148], ["N", 0.3345, 0.9934, 0.0128], ["N", 0.162, 0.1582, 0.0145], ["N", 0.3333, 0.5008, 0.0138], ["N", 0.504, 0.8323, 0.0131], ["N", 0.4984, 0.3287, 0.0147], ["N", 0.6649, 0.664, 0.0136], ["N", 0.8321, 0.9985, 0.0127], ["N", 0.6671, 0.1655, 0.0134], ["N", 0.8329, 0.4973, 0.0145], ["N", 0.9986, 0.8265, 0.0134], ["N", 0.9991, 0.3308, 0.0152], ["Ga", 0.1683, 0.6678, 0.0565], ["Ga", 0.3333, 0.9983, 0.0557], ["Ga", 0.1654, 0.1644, 0.0565], ["Ga", 0.334, 0.5013, 0.0563], ["Ga", 0.5009, 0.8332, 0.0557], ["Ga", 0.4997, 0.3328, 0.0566], ["Ga", 0.6668, 0.6669, 0.0559], ["Ga", 0.8332, 0.9994, 0.0555], ["Ga", 0.6665, 0.1664, 0.0562], ["Ga", 0.8331, 0.5003, 0.0566], ["Ga", 0.0001, 0.8323, 0.0556], ["Ga", 0.9994, 0.3328, 0.0571], ["N", 0.0, 0.5, 0.0702], ["N", 0.1667, 0.8333, 0.0702], ["N", 0.0, 0.0, 0.0702], ["N", 0.1667, 0.3333, 0.0702], ["N", 0.3333, 0.6667, 0.0702], ["N", 0.3333, 0.1667, 0.0702], ["N", 0.5, 0.5, 0.0702], ["N", 0.6667, 0.8333, 0.0702], ["N", 0.5, 0.0, 0.0702], ["N", 0.6667, 0.3333, 0.0702], ["N", 0.8333, 0.6667, 0.0702], ["N", 0.8333, 0.1667, 0.0702], ["Ga", 0.0, 0.5, 0.1127], ["Ga", 0.1667, 0.8333, 0.1127], ["Ga", 0.0, 0.0, 0.1127], ["Ga", 0.1667, 0.3333, 0.1127], ["Ga", 0.3333, 0.6667, 0.1127], ["Ga", 0.3333, 0.1667, 0.1127], ["Ga", 0.5, 0.5, 0.1127], ["Ga", 0.6667, 0.8333, 0.1127], ["Ga", 0.5, 0.0, 0.1127], ["Ga", 0.6667, 0.3333, 0.1127], ["Ga", 0.8333, 0.6667, 0.1127], ["Ga", 0.8333, 0.1667, 0.1127], ["N", 0.1667, 0.6667, 0.1266], ["N", 0.3333, 1.0, 0.1266], ["N", 0.1667, 0.1667, 0.1266], ["N", 0.3333, 0.5, 0.1266], ["N", 0.5, 0.8333, 0.1266], ["N", 0.5, 0.3333, 0.1266], ["N", 0.6667, 0.6667, 0.1266], ["N", 0.8333, 1.0, 0.1266], ["N", 0.6667, 0.1667, 0.1266], ["N", 0.8333, 0.5, 0.1266], ["N", 0.0, 0.8333, 0.1266], ["N", 1.0, 0.3333, 0.1266], ["Ga", 0.1667, 0.6667, 0.169], ["Ga", 0.3333, 1.0, 0.169], ["Ga", 0.1667, 0.1667, 0.169], ["Ga", 0.3333, 0.5, 0.169], ["Ga", 0.5, 0.8333, 0.169], ["Ga", 0.5, 0.3333, 0.169], ["Ga", 0.6667, 0.6667, 0.169], ["Ga", 0.8333, 1.0, 0.169], ["Ga", 0.6667, 0.1667, 0.169], ["Ga", 0.8333, 0.5, 0.169], ["Ga", 0.0, 0.8333, 0.169], ["Ga", 1.0, 0.3333, 0.169], ["N", 0.0, 0.5, 0.1829], ["N", 0.1667, 0.8333, 0.1829], ["N", 0.0, 0.0, 0.1829], ["N", 0.1667, 0.3333, 0.1829], ["N", 0.3333, 0.6667, 0.1829], ["N", 0.3333, 0.1667, 0.1829], ["N", 0.5, 0.5, 0.1829], ["N", 0.6667, 0.8333, 0.1829], ["N", 0.5, 0.0, 0.1829], ["N", 0.6667, 0.3333, 0.1829], ["N", 0.8333, 0.6667, 0.1829], ["N", 0.8333, 0.1667, 0.1829], ["Ga", 0.0, 0.5, 0.2254], ["Ga", 0.1667, 0.8333, 0.2254], ["Ga", 0.0, 0.0, 0.2254], ["Ga", 0.1667, 0.3333, 0.2254], ["Ga", 0.3333, 0.6667, 0.2254], ["Ga", 0.3333, 0.1667, 0.2254], ["Ga", 0.5, 0.5, 0.2254], ["Ga", 0.6667, 0.8333, 0.2254], ["Ga", 0.5, 0.0, 0.2254], ["Ga", 0.6667, 0.3333, 0.2254], ["Ga", 0.8333, 0.6667, 0.2254], ["Ga", 0.8333, 0.1667, 0.2254], ["N", 0.1667, 0.6667, 0.2393], ["N", 0.3333, 1.0, 0.2393], ["N", 0.1667, 0.1667, 0.2393], ["N", 0.3333, 0.5, 0.2393], ["N", 0.5, 0.8333, 0.2393], ["N", 0.5, 0.3333, 0.2393], ["N", 0.6667, 0.6667, 0.2393], ["N", 0.8333, 1.0, 0.2393], ["N", 0.6667, 0.1667, 0.2393], ["N", 0.8333, 0.5, 0.2393], ["N", 0.0, 0.8333, 0.2393], ["N", 1.0, 0.3333, 0.2393], ["H", 0.3333, 1.0, 0.2614], ["H", 0.1667, 0.1667, 0.2614], ["H", 0.3333, 0.5, 0.2614], ["H", 0.5, 0.8333, 0.2614], ["H", 0.6667, 0.6667, 0.2614], ["H", 0.6667, 0.1667, 0.2614], ["H", 0.8333, 0.5, 0.2614], ["H", 0.0, 0.8333, 0.2614], ["H", 1.0, 0.3333, 0.2614], ["O", 0.5891, 0.0918, 0.7478], ["Al", 0.8454, 0.4068, 0.7232], ["O", 0.1838, 0.2766, 0.7017], ["Al", 0.4225, 0.0789, 0.824], ["O", 0.7954, 0.7036, 0.7513], ["O", 0.1576, 0.4165, 0.8066], ["O", 0.4683, 0.0277, 0.8567], ["O", 0.383, 0.9513, 0.7971], ["O", 0.9976, 0.3949, 0.699], ["O", 0.0081, 0.0056, 0.8607], ["O", 0.851, 0.214, 0.649], ["O", 0.4378, 0.4412, 0.7946], ["O", 0.3226, 0.121, 0.753], ["O", 0.1154, 0.1873, 0.9115], ["Zr", 0.7525, 0.9066, 0.7891], ["O", 0.6549, 0.8144, 0.9569], ["O", 0.4746, 0.5313, 0.8472], ["Zr", 0.3393, 0.3463, 0.6748], ["O", 0.1675, 0.4088, 0.7489], ["Al", 0.0529, 0.2945, 0.7205], ["O", 0.4776, 0.454, 0.9615], ["O", 0.0813, 0.942, 0.7173], ["O", 0.8451, 0.7813, 0.8094], ["O", 0.4948, 0.3283, 0.9173], ["O", 0.1902, 0.3269, 0.857], ["Zr", 0.0621, 0.973, 0.8193], ["Al", 0.7558, 0.1216, 0.7313], ["O", 0.8868, 0.2881, 0.7471], ["O", 0.1048, 0.8553, 0.7828], ["Zr", 0.0406, 0.454, 0.7766], ["O", 0.6898, 0.828, 0.647], ["O", 0.4643, 0.4983, 0.6481], ["Al", 0.6868, 0.1886, 0.6642], ["O", 0.6605, 0.3252, 0.9599], ["O", 0.8809, 0.3199, 0.8089], ["O", 0.9885, 0.9907, 0.7659], ["Zr", 0.318, 0.3146, 0.8273], ["O", 0.781, 0.6189, 0.9605], ["O", 0.71, 0.3038, 0.8577], ["Al", 0.0177, 0.3479, 0.9491], ["O", 0.9544, 0.2719, 0.8729], ["O", 0.8252, 0.6547, 0.6458], ["O", 0.1515, 0.788, 0.9597], ["O", 0.7325, 0.9555, 0.7479], ["O", 0.2913, 0.171, 0.6501], ["O", 0.8208, 0.5187, 0.6976], ["Zr", 0.497, 0.482, 0.8872], ["Al", 0.5571, 0.0513, 0.784], ["Al", 0.8178, 0.953, 0.8603], ["O", 0.6659, 0.7926, 0.8491], ["O", 0.1817, 0.8499, 0.65], ["Al", 0.8355, 0.5128, 0.6608], ["O", 0.7387, 0.5029, 0.809], ["O", 0.4545, 0.3062, 0.8615], ["O", 0.7099, 0.2135, 0.7022], ["O", 0.6732, 0.39, 0.7406], ["O", 0.9468, 0.9341, 0.9608], ["O", 0.1361, 0.8522, 0.8438], ["Al", 0.0088, 0.3665, 0.6623], ["O", 0.2888, 0.1142, 0.8251], ["Zr", 0.4795, 0.1722, 0.8868], ["O", 0.4976, 0.8261, 0.9045], ["Zr", 0.4884, 0.1952, 0.7274], ["Zr", 0.1899, 0.9891, 0.6764], ["O", 0.1526, 0.3204, 0.9633], ["Zr", 0.662, 0.5514, 0.7214], ["O", 0.5486, 0.0458, 0.6485], ["O", 0.7188, 0.0402, 0.8647], ["O", 0.9871, 0.9518, 0.6523], ["O", 0.9826, 0.5027, 0.6468], ["O", 0.8827, 0.0319, 0.8222], ["O", 0.1289, 0.1794, 0.8088], ["Zr", 0.8246, 0.796, 0.9325], ["Al", 0.1292, 0.3401, 0.8914], ["O", 0.0249, 0.498, 0.9638], ["Zr", 0.5193, 0.8619, 0.862], ["Al", 0.7731, 0.2102, 0.8767], ["Zr", 0.6278, 0.6146, 0.8176], ["O", 0.4922, 0.3604, 0.7015], ["O", 0.491, 0.5651, 0.7351], ["Al", 0.0238, 0.0154, 0.8985], ["O", 0.0292, 0.6002, 0.8051], ["O", 0.8346, 0.9357, 0.9012], ["Al", 0.1536, 0.8646, 0.8831], ["O", 0.1578, 0.368, 0.648], ["O", 0.9482, 0.5459, 0.7512], ["Zr", 0.9072, 0.659, 0.7816], ["O", 0.5532, 0.0082, 0.9586], ["O", 0.6959, 0.3464, 0.6484], ["O", 0.3586, 0.707, 0.9582], ["O", 0.264, 0.6519, 0.7772], ["Zr", 0.0103, 0.2544, 0.8291], ["O", 0.087, 0.4355, 0.9167], ["O", 0.1827, 0.7361, 0.8975], ["Zr", 0.8839, 0.9234, 0.7263], ["Al", 0.7348, 0.3414, 0.8202], ["Zr", 0.1739, 0.6584, 0.9349], ["Al", 0.6791, 0.1824, 0.946], ["Zr", 0.3657, 0.5398, 0.7673], ["O", 0.9088, 0.1132, 0.7135], ["Al", 0.5211, 0.8401, 0.9419], ["O", 0.3478, 0.7397, 0.8401], ["O", 0.8456, 0.2101, 0.9591], ["O", 0.5753, 0.7094, 0.789], ["Zr", 0.295, 0.2847, 0.9388], ["O", 0.3685, 0.0646, 0.6964], ["O", 0.2829, 0.0408, 0.8943], ["Al", 0.6294, 0.4662, 0.9434], ["O", 0.3012, 0.1457, 0.9622], ["O", 0.6373, 0.9788, 0.8032], ["O", 0.6662, 0.1853, 0.9085], ["O", 0.0133, 0.8533, 0.9065], ["Al", 0.8171, 0.8019, 0.6611], ["O", 0.5787, 0.1994, 0.8052], ["O", 0.3229, 0.439, 0.906], ["Al", 0.1477, 0.9888, 0.7542], ["O", 0.7791, 0.7607, 0.6978], ["O", 0.6677, 0.5939, 0.9127], ["Zr", 0.2293, 0.7571, 0.8105]]}, "definitions": "The barrier for holes is the channel's valence edge less the insulator's, and that for electrons is the insulator's conduction edge less the channel's. By our own rule, the glass's valence edge passes over one filled level for every 20 anions, which in oxides usually puts it 0.2 to 0.7 eV under the highest, and with nitrogen can put it further. Its conduction edge passes over up to as many empty levels that are spread over fewer than ten atoms.", "run_times": ["r²SCAN and HSE06 on the channel's crystal (4 atoms): 11 s on 16 vCPUs (Intel Xeon).", "melt, quench and vibrations of the glass with PET-MAD, 6 runs (110 atoms): 1,083 to 4,447 s each on 4 vCPUs (AMD EPYC, Intel Xeon).", "r²SCAN relaxation of the glass in the DFT code, 6 runs (110 atoms): 102 to 348 s each on 16 vCPUs (AMD EPYC, Intel Xeon).", "levels of the glass in the DFT code, once with HSE06 and twice with dielectric-dependent PBE0, 6 runs (110 atoms): 188 to 1,112 s each on 16 vCPUs (AMD EPYC, Intel Xeon).", "melt and quench of the insulator on the channel with PET-MAD, 10 runs (287 atoms): 659 to 1,828 s each on 16 vCPUs (AMD EPYC, Intel Xeon).", "r²SCAN relaxation of the stack in the DFT code, 10 runs (377 atoms): 297 to 1,353 s each on 16 vCPUs (AMD EPYC, Intel Xeon)."]}